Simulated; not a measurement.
{"material": "amorphous Al₅₁Y₂₅Hf₂₄ oxide", "family": "amorphous high-κ oxides", "design": {"base": "Al", "second": "Y", "second_percent": 25, "third": "Hf", "third_percent": 24, "fourth": null, "fourth_percent": 0, "nitrogen": 0}, "nominal_atomic_percent": {"Al": 19.47, "Hf": 9.16, "O": 61.83, "Y": 9.54}, "method": "One cell of this glass, which learned potentials quenched from the melt and DFT then relaxed. One cell's values scatter about the glass's. Springs kept the hot anions from pairing. So fast a quench leaves more disorder than a real glass has, and the composition may really crystallise or unmix. VASP then calculated the cells in r²SCAN+rVV10 at one k-point, without spin. A cell counts as relaxed if no force is over 0.15 eV/Å. A learned potential proposes how the ions follow a strain or a field, and directions in which it slides are pinned. That can leave one cell's modulus a fifth too high. The moduli are Voigt's averages, an upper bound. Neighbours are counted within 1.32 times the cation's usual distance to its three nearest anions, and their means are over the cations. The mean bond length averages each kind of bond's median. The formation energy is from the elements' crystals and molecules, whose runs had their own cutoff and k-meshes, with no correction. The electrons' responses are plain r²SCAN's. The spectrum is of independent electrons on a finer mesh, with the empty bands raised by HSE06's shift. Tauc's line is fitted where α is 30,000 to 200,000 per cm, and no gap is given where it ends well below the cells' lowest transitions. The index is at 633 nm, from ε∞ in a finite field, with that spectrum's dispersion.", "check_against_measurements": {"summary": "Against measurements on dense films and bulk glasses of oxides and oxynitrides, this method's mean error, and its root-mean-square error in a change, were: density 1% low and 5% (45 cases); Young's modulus 18% low and 21% (29 cases); index 1% high and 3% (34 cases); dielectric constant κ 3% low and 37% (76 cases); Tauc gap 13% low and 23% (31 cases, and 1 with no value). Over amorphous materials of all sorts, they were 1% high and 2% for 50 bond lengths, and 1% high and 13% for 53 coordination numbers. No formation energy or thermal conductivity was compared.", "properties": {"density": {"bar": "met", "least_change_taken_as_resolved": "12%"}, "Young's modulus": {"bar": "missed, with an error in a change of 21% (23% among films), against a bar of 11% and 64% for predicting no change", "least_change_taken_as_resolved": "26%"}, "refractive index": {"bar": "missed, with an error in a change of 4.1% among films, against a bar of 3.5% and 19% for predicting no change", "least_change_taken_as_resolved": "7%"}, "dielectric constant κ": {"bar": "missed, with an error in a change of 37% (45% among films), against a bar of 15% and 90% for predicting no change", "least_change_taken_as_resolved": "57%"}, "Tauc gap": {"bar": "missed, with an error in a change of 23%, against a bar of 9% and 39% for predicting no change", "least_change_taken_as_resolved": "26%"}, "mean bond length": {"bar": "missed, with an error in a change of 2.7% among films, against a bar of 2% and 22% for predicting no change", "least_change_taken_as_resolved": "4%"}, "mean coordination number": {"bar": "missed, with an error in a change of 13% (15% among films), against a bar of 10% and 69% for predicting no change", "least_change_taken_as_resolved": "17%"}}}, "atoms_in_the_cell": {"Al": 19, "Hf": 9, "O": 60, "Y": 9}, "density_g_per_cm3": 5.555, "youngs_modulus_gpa": 139.703, "mean_coordination": 5.622, "mean_bond_length_angstrom": 2.04, "formation_energy_ev_per_atom": -3.541, "static_dielectric_constant": 13.66, "refractive_index": 1.87, "tauc_gap_ev": 5.931, "bulk_modulus_gpa": 124.639, "shear_modulus_gpa": 53.192, "electronic_dielectric_constant": 3.42, "hse06_gap_between_levels_at_gamma_ev": 5.675, "failures": [], "structure_from_the_learned_potential": {"cubic_cell_side_angstrom": 10.525, "positions_angstrom": {"Al": [[1.806, 7.794, 2.464], [3.426, 10.058, 5.603], [4.8, 10.334, 8.327], [5.432, 3.278, 3.402], [2.963, 5.081, 7.071], [2.983, 5.042, 10.076], [2.154, 2.468, 8.526], [2.025, 7.103, 5.638], [3.426, 5.214, 2.657], [8.9, 9.524, 0.204], [4.449, 8.317, 0.271], [10.032, 2.307, 2.131], [8.486, 7.949, 8.196], [0.298, 6.134, 8.436], [0.264, 5.556, 0.767], [7.062, 7.823, 0.769], [5.149, 5.859, 5.144], [8.719, 0.142, 6.248], [5.787, 5.289, 0.517]], "Hf": [[2.334, 2.657, 1.481], [9.94, 1.468, 9.544], [7.936, 4.624, 2.564], [6.425, 9.084, 5.674], [7.802, 1.177, 3.73], [8.288, 4.607, 8.86], [2.77, 2.606, 4.969], [0.485, 5.247, 3.708], [0.636, 0.432, 4.19]], "O": [[4.036, 5.405, 0.937], [3.617, 3.27, 2.904], [7.926, 3.374, 7.198], [0.473, 2.988, 8.566], [3.865, 9.46, 9.586], [1.781, 0.759, 8.829], [5.702, 8.935, 1.354], [6.364, 4.429, 9.583], [1.045, 2.343, 3.185], [3.266, 0.908, 1.336], [4.746, 2.654, 5.029], [7.639, 9.655, 4.058], [7.088, 3.665, 4.165], [1.588, 6.165, 7.171], [3.706, 6.373, 6.005], [10.184, 9.722, 5.473], [5.673, 1.258, 8.909], [6.406, 7.084, 5.405], [4.964, 5.188, 3.583], [1.972, 4.443, 4.905], [8.298, 0.609, 0.044], [7.626, 6.439, 7.894], [0.358, 6.862, 2.001], [1.445, 5.848, 9.927], [10.468, 9.867, 10.014], [2.26, 8.832, 6.099], [8.286, 2.523, 2.178], [9.584, 5.731, 9.95], [9.738, 5.106, 7.4], [2.958, 3.289, 7.127], [8.586, 6.186, 3.702], [2.84, 0.541, 4.218], [9.734, 4.17, 4.724], [1.271, 1.53, 5.902], [9.241, 1.496, 5.113], [6.968, 0.719, 5.905], [1.788, 4.703, 1.858], [3.998, 0.526, 6.911], [2.673, 6.659, 3.478], [5.754, 4.835, 6.461], [6.108, 3.836, 1.647], [7.161, 6.119, 1.315], [2.803, 3.246, 10.058], [4.703, 9.311, 4.658], [8.642, 2.972, 9.953], [8.143, 9.052, 6.871], [9.911, 4.354, 1.915], [9.582, 0.752, 7.677], [8.495, 8.571, 1.593], [9.639, 0.596, 2.807], [5.486, 8.881, 7.504], [3.783, 5.426, 8.595], [7.855, 8.462, 9.745], [5.521, 7.053, 10.18], [0.463, 6.958, 4.771], [1.052, 9.285, 3.004], [2.954, 8.365, 1.237], [10.25, 7.823, 8.17], [5.928, 1.457, 2.845], [0.552, 1.841, 0.732]], "Y": [[5.867, 2.497, 6.906], [1.991, 10.142, 0.189], [4.584, 10.324, 2.721], [6.751, 2.146, 0.201], [8.027, 5.3, 5.773], [10.131, 2.981, 6.514], [9.425, 8.262, 3.528], [5.463, 6.656, 7.95], [0.715, 9.689, 7.491]]}}, "structure_relaxed_by_dft": {"cubic_cell_side_angstrom": 10.506, "positions_angstrom": {"Al": [[1.808, 7.779, 2.475], [3.413, 10.043, 5.585], [4.775, 10.315, 8.311], [5.413, 3.259, 3.394], [2.953, 5.061, 7.031], [2.984, 5.039, 10.049], [2.156, 2.458, 8.52], [2.025, 7.082, 5.615], [3.425, 5.198, 2.655], [8.88, 9.508, 0.216], [4.443, 8.295, 0.264], [10.013, 2.306, 2.137], [8.471, 7.942, 8.179], [0.302, 6.132, 8.419], [0.264, 5.556, 0.762], [7.053, 7.8, 0.761], [5.15, 5.862, 5.127], [8.706, 0.146, 6.235], [5.778, 5.274, 0.514]], "Hf": [[2.322, 2.656, 1.479], [9.924, 1.465, 9.533], [7.916, 4.603, 2.563], [6.413, 9.079, 5.658], [7.776, 1.195, 3.726], [8.275, 4.597, 8.84], [2.765, 2.587, 4.977], [0.475, 5.229, 3.694], [0.627, 0.433, 4.179]], "O": [[4.03, 5.392, 0.936], [3.6, 3.276, 2.913], [7.921, 3.37, 7.182], [0.479, 2.992, 8.561], [3.84, 9.434, 9.567], [1.765, 0.761, 8.837], [5.701, 8.918, 1.338], [6.35, 4.416, 9.561], [1.039, 2.348, 3.196], [3.262, 0.917, 1.331], [4.741, 2.634, 5.019], [7.618, 9.648, 4.049], [7.074, 3.608, 4.155], [1.587, 6.157, 7.154], [3.707, 6.364, 5.988], [10.151, 9.697, 5.453], [5.655, 1.252, 8.894], [6.408, 7.081, 5.39], [4.972, 5.175, 3.573], [1.961, 4.435, 4.93], [8.278, 0.609, 0.051], [7.616, 6.43, 7.877], [0.363, 6.848, 2.006], [1.449, 5.855, 9.91], [10.441, 9.858, 9.999], [2.254, 8.813, 6.068], [8.272, 2.528, 2.17], [9.57, 5.724, 9.928], [9.729, 5.097, 7.381], [2.952, 3.268, 7.113], [8.583, 6.162, 3.696], [2.828, 0.546, 4.203], [9.702, 4.138, 4.696], [1.274, 1.49, 5.911], [9.239, 1.486, 5.097], [6.958, 0.726, 5.892], [1.785, 4.696, 1.856], [3.973, 0.531, 6.896], [2.668, 6.635, 3.487], [5.751, 4.829, 6.442], [6.089, 3.826, 1.645], [7.152, 6.101, 1.315], [2.791, 3.248, 10.044], [4.691, 9.301, 4.643], [8.63, 2.97, 9.939], [8.124, 9.042, 6.857], [9.893, 4.349, 1.903], [9.567, 0.766, 7.659], [8.478, 8.546, 1.597], [9.613, 0.6, 2.792], [5.471, 8.873, 7.488], [3.775, 5.405, 8.561], [7.84, 8.452, 9.727], [5.518, 7.031, 10.16], [0.458, 6.939, 4.762], [1.054, 9.275, 2.989], [2.97, 8.346, 1.261], [10.232, 7.818, 8.151], [5.908, 1.457, 2.818], [0.551, 1.851, 0.741]], "Y": [[5.858, 2.503, 6.905], [1.977, 10.108, 0.212], [4.58, 10.291, 2.7], [6.73, 2.138, 0.198], [8.017, 5.288, 5.768], [10.123, 2.974, 6.5], [9.399, 8.247, 3.537], [5.45, 6.645, 7.923], [0.726, 9.685, 7.467]]}}, "run_times": ["melt and quench on the learned potential PET-MAD-S 1.6 (with VASP's single points, to correct its pressure), 6 runs (97 to 102 atoms): 7,751 to 8,494 s each on 4 vCPUs (AMD EPYC).", "r²SCAN+rVV10 relaxation in VASP, 6 runs (97 to 102 atoms): 238 to 437 s each on 16 vCPUs (AMD EPYC, Intel Xeon).", "r²SCAN response to a field in VASP, 4 runs (97 to 102 atoms): 790 to 5,151 s each on 16 vCPUs (AMD EPYC, Intel Xeon).", "r²SCAN+rVV10 force constants in VASP, 4 runs (97 to 102 atoms): 524 to 839 s each on 16 vCPUs (AMD EPYC, Intel Xeon).", "r²SCAN+rVV10 elastic constants in VASP, 6 runs (97 to 102 atoms): 903 to 4,817 s each on 16 vCPUs (AMD EPYC, Intel Xeon).", "HSE06 levels in VASP, 4 runs (97 to 102 atoms): 187 to 533 s each on 16 vCPUs (AMD EPYC, Intel Xeon).", "r²SCAN optical spectrum in VASP, 4 runs (97 to 102 atoms): 656 to 1,270 s each on 16 vCPUs (AMD EPYC, Intel Xeon)."]}